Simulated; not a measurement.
{"material": "amorphous Si₈₁Ca₁₉ oxynitride with 77% N", "family": "silicate glasses and oxynitrides", "design": {"base": "Si", "second": "Ca", "second_percent": 19, "third": null, "third_percent": 0, "fourth": null, "fourth_percent": 0, "nitrogen": 77}, "nominal_atomic_percent": {"Ca": 8.24, "N": 43.62, "O": 13.03, "Si": 35.11}, "method": "One cell of this glass, which learned potentials quenched from the melt and DFT then relaxed. One cell's values scatter about the glass's. Springs kept the hot anions from pairing. So fast a quench leaves more disorder than a real glass has, and the composition may really crystallise or unmix. VASP then calculated the cells in r²SCAN+rVV10 at one k-point, without spin. A cell counts as relaxed if no force is over 0.15 eV/Å. A learned potential proposes how the ions follow a strain or a field, and directions in which it slides are pinned. That can leave one cell's modulus a fifth too high. The moduli are Voigt's averages, an upper bound. Neighbours are counted within 1.32 times the cation's usual distance to its three nearest anions, and their means are over the cations. The mean bond length averages each kind of bond's median. The formation energy is from the elements' crystals and molecules, whose runs had their own cutoff and k-meshes, with no correction. The electrons' responses are plain r²SCAN's. The spectrum is of independent electrons on a finer mesh, with the empty bands raised by HSE06's shift. Tauc's line is fitted where α is 30,000 to 200,000 per cm, and no gap is given where it ends well below the cells' lowest transitions. The index is at 633 nm, from ε∞ in a finite field, with that spectrum's dispersion.", "check_against_measurements": {"summary": "Against measurements on dense films and bulk glasses of oxides and oxynitrides, this method's mean error, and its root-mean-square error in a change, were: density 1% low and 5% (45 cases); Young's modulus 18% low and 21% (29 cases); index 1% high and 3% (34 cases); dielectric constant κ 3% low and 37% (76 cases); Tauc gap 13% low and 23% (31 cases, and 1 with no value). Over amorphous materials of all sorts, they were 1% high and 2% for 50 bond lengths, and 1% high and 13% for 53 coordination numbers. No formation energy or thermal conductivity was compared.", "properties": {"density": {"bar": "met", "least_change_taken_as_resolved": "12%"}, "Young's modulus": {"bar": "missed, with an error in a change of 21% (23% among films), against a bar of 11% and 64% for predicting no change", "least_change_taken_as_resolved": "26%"}, "refractive index": {"bar": "missed, with an error in a change of 4.1% among films, against a bar of 3.5% and 19% for predicting no change", "least_change_taken_as_resolved": "7%"}, "dielectric constant κ": {"bar": "missed, with an error in a change of 37% (45% among films), against a bar of 15% and 90% for predicting no change", "least_change_taken_as_resolved": "45%"}, "Tauc gap": {"bar": "missed, with an error in a change of 23%, against a bar of 9% and 39% for predicting no change", "least_change_taken_as_resolved": "26%"}, "mean bond length": {"bar": "missed, with an error in a change of 2.7% among films, against a bar of 2% and 22% for predicting no change", "least_change_taken_as_resolved": "4%"}, "mean coordination number": {"bar": "missed, with an error in a change of 13% (15% among films), against a bar of 10% and 69% for predicting no change", "least_change_taken_as_resolved": "17%"}}}, "atoms_in_the_cell": {"Ca": 8, "N": 42, "O": 13, "Si": 34}, "density_g_per_cm3": 3.046, "youngs_modulus_gpa": 185.21, "mean_coordination": 4.452, "mean_bond_length_angstrom": 1.952, "formation_energy_ev_per_atom": -1.615, "bulk_modulus_gpa": 130.702, "shear_modulus_gpa": 73.273, "failures": [], "structure_from_the_learned_potential": {"cubic_cell_side_angstrom": 10.421, "positions_angstrom": {"Ca": [[4.328, 6.98, 2.378], [0.765, 7.355, 4.993], [4.728, 1.136, 9.476], [1.589, 0.813, 0.202], [7.485, 6.102, 4.347], [9.6, 10.074, 5.311], [8.731, 4.653, 7.607], [7.929, 1.48, 1.955]], "N": [[6.325, 1.34, 7.697], [7.646, 2.472, 10.176], [5.996, 3.987, 7.905], [4.955, 2.352, 5.672], [0.371, 0.561, 7.121], [2.299, 9.301, 8.769], [3.572, 2.048, 0.887], [2.046, 9.178, 1.236], [8.335, 9.645, 0.837], [2.238, 9.435, 4.219], [2.266, 4.943, 5.428], [0.014, 3.265, 6.293], [2.319, 1.851, 5.381], [4.101, 0.945, 3.484], [5.181, 4.298, 0.577], [6.263, 7.822, 0.333], [5.291, 6.217, 8.714], [7.978, 4.146, 1.808], [3.826, 10.169, 6.3], [7.413, 5.271, 9.817], [7.759, 10.282, 8.755], [7.348, 8.682, 2.952], [7.566, 3.242, 5.755], [8.889, 7.172, 0.89], [10.395, 2.974, 1.497], [7.235, 6.209, 6.653], [1.083, 6.911, 10.096], [5.086, 9.062, 8.418], [3.165, 7.724, 6.391], [9.449, 1.872, 3.909], [5.616, 0.106, 1.191], [0.767, 2.446, 9.179], [1.226, 3.57, 3.695], [3.517, 7.25, 10.202], [5.849, 2.548, 2.698], [2.276, 4.449, 0.085], [1.364, 0.833, 2.783], [7.11, 9.152, 6.21], [8.29, 7.77, 8.681], [10.218, 8.787, 3.066], [9.853, 4.739, 10.072], [4.995, 8.454, 4.229]], "O": [[2.305, 6.506, 3.356], [6.588, 0.495, 4.307], [3.43, 1.906, 7.959], [10.34, 9.585, 9.445], [2.582, 5.639, 8.026], [3.448, 4.375, 2.536], [0.388, 8.424, 6.933], [0.04, 5.614, 2.094], [9.217, 4.536, 4.11], [5.901, 5.43, 2.982], [8.986, 7.56, 5.521], [8.861, 2.303, 7.914], [4.659, 5.546, 6.117]], "Si": [[6.211, 4.142, 2.096], [1.307, 9.456, 2.696], [7.993, 7.691, 6.816], [1.481, 3.369, 5.399], [7.72, 1.564, 8.776], [3.143, 5.973, 6.518], [6.654, 9.249, 1.315], [8.295, 3.987, 0.115], [0.699, 3.588, 10.349], [2.328, 4.923, 3.62], [0.078, 2.083, 7.692], [2.53, 0.764, 4.053], [4.693, 1.316, 1.926], [5.828, 5.593, 7.217], [5.827, 4.745, 9.474], [9.059, 3.086, 5.058], [9.558, 4.308, 2.494], [3.628, 8.868, 5.102], [6.448, 9.254, 4.426], [3.618, 1.491, 6.458], [8.901, 8.53, 2.083], [0.734, 9.59, 7.943], [2.444, 5.93, 9.63], [7.665, 6.938, 10.1], [2.122, 8.307, 10.274], [6.484, 9.998, 7.607], [3.53, 9.033, 7.565], [5.052, 7.683, 9.523], [6.26, 2.752, 6.698], [0.431, 2.213, 2.975], [5.454, 1.723, 4.194], [3.56, 3.733, 1.001], [8.761, 9.252, 9.584], [10.248, 6.201, 0.554]]}}, "structure_relaxed_by_dft": {"cubic_cell_side_angstrom": 10.414, "positions_angstrom": {"Ca": [[4.325, 6.982, 2.373], [0.742, 7.346, 4.981], [4.804, 1.234, 9.484], [1.608, 0.796, 0.187], [7.47, 6.088, 4.364], [9.569, 10.042, 5.281], [8.748, 4.667, 7.635], [7.908, 1.482, 1.953]], "N": [[6.346, 1.348, 7.66], [7.61, 2.473, 10.166], [5.992, 3.99, 7.897], [4.943, 2.368, 5.669], [0.327, 0.532, 7.097], [2.28, 9.295, 8.759], [3.564, 2.048, 0.896], [2.047, 9.156, 1.23], [8.334, 9.627, 0.852], [2.238, 9.412, 4.217], [2.271, 4.936, 5.42], [0.01, 3.265, 6.286], [2.31, 1.843, 5.386], [4.093, 0.946, 3.493], [5.18, 4.288, 0.573], [6.249, 7.813, 0.352], [5.303, 6.224, 8.705], [7.986, 4.125, 1.821], [3.83, 10.157, 6.298], [7.413, 5.267, 9.826], [7.73, 10.282, 8.785], [7.346, 8.679, 2.964], [7.548, 3.284, 5.724], [8.886, 7.154, 0.898], [10.401, 2.956, 1.476], [7.251, 6.203, 6.66], [1.074, 6.897, 10.068], [5.078, 9.075, 8.432], [3.166, 7.723, 6.396], [9.432, 1.905, 3.885], [5.619, 0.117, 1.191], [0.77, 2.417, 9.16], [1.219, 3.568, 3.686], [3.51, 7.243, 10.173], [5.839, 2.552, 2.697], [2.281, 4.436, 0.061], [1.36, 0.815, 2.778], [7.099, 9.146, 6.219], [8.279, 7.775, 8.682], [10.218, 8.762, 3.071], [9.846, 4.722, 10.055], [4.992, 8.441, 4.223]], "O": [[2.314, 6.52, 3.374], [6.583, 0.495, 4.308], [3.446, 1.875, 7.97], [10.325, 9.585, 9.442], [2.58, 5.621, 8.009], [3.437, 4.398, 2.52], [0.36, 8.362, 6.962], [0.076, 5.591, 2.078], [9.224, 4.569, 4.12], [5.91, 5.447, 2.963], [8.959, 7.579, 5.489], [8.854, 2.312, 7.908], [4.667, 5.562, 6.102]], "Si": [[6.211, 4.143, 2.091], [1.311, 9.431, 2.695], [7.991, 7.696, 6.822], [1.482, 3.365, 5.393], [7.715, 1.564, 8.766], [3.143, 5.977, 6.507], [6.65, 9.243, 1.331], [8.29, 3.978, 0.123], [0.705, 3.572, 10.323], [2.32, 4.928, 3.617], [0.074, 2.065, 7.673], [2.521, 0.75, 4.057], [4.679, 1.31, 1.936], [5.832, 5.598, 7.208], [5.83, 4.751, 9.466], [9.053, 3.111, 5.051], [9.576, 4.293, 2.507], [3.628, 8.854, 5.102], [6.445, 9.242, 4.433], [3.62, 1.485, 6.454], [8.896, 8.505, 2.093], [0.714, 9.565, 7.935], [2.442, 5.922, 9.611], [7.656, 6.935, 10.098], [2.112, 8.291, 10.255], [6.474, 9.994, 7.613], [3.527, 9.04, 7.573], [5.051, 7.686, 9.519], [6.259, 2.767, 6.678], [0.436, 2.199, 2.957], [5.45, 1.73, 4.2], [3.556, 3.737, 0.994], [8.746, 9.252, 9.591], [10.241, 6.187, 0.546]]}}, "run_times": ["melt and quench on the learned potential PET-MAD-S 1.6 (with VASP's single points, to correct its pressure), 6 runs (97 to 104 atoms): 3,283 to 6,661 s each on 4 vCPUs (AMD EPYC, Intel Xeon).", "r²SCAN+rVV10 relaxation in VASP, 6 runs (97 to 104 atoms): 339 to 1,431 s each on 16 vCPUs (AMD EPYC, Intel Xeon).", "r²SCAN response to a field in VASP, 3 runs (97 to 104 atoms): 1,112 to 1,465 s each on 16 vCPUs (AMD EPYC).", "r²SCAN+rVV10 force constants in VASP, 3 runs (97 to 104 atoms): 435 to 548 s each on 16 vCPUs (AMD EPYC, Intel Xeon).", "r²SCAN+rVV10 elastic constants in VASP, 6 runs (97 to 104 atoms): 571 to 6,803 s each on 16 vCPUs (AMD EPYC).", "HSE06 levels in VASP, 4 runs (97 to 104 atoms): 102 to 819 s each on 16 vCPUs (AMD EPYC, Intel Xeon).", "r²SCAN optical spectrum in VASP, 4 runs (97 to 104 atoms): 402 to 844 s each on 16 vCPUs (AMD EPYC).", "r²SCAN response to a field in VASP, with no result: 147 s on 16 vCPUs (AMD EPYC)."]}